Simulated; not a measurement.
{"formula": "ZnGeP2", "space_group": "I-42d", "property": "the electronic and static permittivities, Born charges and optical vibrations at Γ", "method": {"name": "the dielectric response, starting from the crystal as relaxed in r²SCAN+rVV10", "program": "our DFT code", "run_in": "r²SCAN+rVV10", "as_run": ["Our DFT code calculated the response to a field by perturbation theory in r²SCAN, and the vibrations at Γ from displacements in r²SCAN+rVV10, for the relaxed crystal."], "by_quantity": ["birefringence: r²SCAN, of the electrons alone, at long wavelengths; in size", "electronic permittivity: r²SCAN", "refractive index: r²SCAN, of the electrons alone, at long wavelengths"], "in_general": "Perturbation theory gives the electronic permittivity and, except in most magnets, the Born charges. Where it can't take the ground state's functional, another stands in. Harmonic vibrations give the ions' part. Against measurements, r²SCAN's electronic permittivity was typically 5% off (HSE06's 2%), at worst 31% high or 66% low, and the top frequency 3%. Across 120 crystals, r²SCAN's static permittivity was typically 4% off below 20, and 21% above. Our DFT code gives the electrons' response and force constants. A repeat uses VASP. Our own scripts take slopes where runs give only forces or Berry phases, impose symmetry and sum rules, find the modes, and apply Gonze and Lee's formulas."}, "notes": ["Our DFT code calculated the response to a field by perturbation theory in r²SCAN, and the vibrations at Γ from displacements in r²SCAN+rVV10, for the relaxed crystal."], "structure": {"cell": {"a": 5.429, "c": 10.697}, "sites": [["Zn", "4a", 0, 0, 0], ["Ge", "4b", 0, 0, 0.5], ["P", "8d", 0.2538, 0.25, 0.125]], "relaxed_in": "r²SCAN+rVV10", "starting_structure": "a measured one from the Crystallography Open Database"}, "values": {"electronic_permittivity": "10.52 (in r²SCAN)", "static_permittivity": 12.1, "refractive_index": "3.244 (in r²SCAN)", "birefringence": "0.038 (in r²SCAN)", "lowest_optical_vibration_at_Γ_in_cm⁻¹": 100, "highest_vibration_at_Γ_without_the_longitudinal_shift_in_cm⁻¹": 398, "highest_vibration_at_Γ_with_the_longitudinal_shift_in_cm⁻¹": 406}, "notes_on_the_results": {"notes": ["Electronic permittivity ε∞, with the ions held: 10.44 in the plane of a and b and 10.69 along c, with a mean of 10.52. Well below the gap and above the vibrations, the mean gives a refractive index of 3.244, and the birefringence is 0.038, with the higher index for a field along c.", "Born charges in e, as means over directions: Zn +1.56, Ge +2.12, P −1.84.", "Static permittivity, with the ions free and the cell held: 12.0 in the plane of a and b and 12.3 along c, with a mean of 12.1. Of the 1.58 that the ions add to the mean, 0.44 comes from the vibration at 343 cm⁻¹ (kinetic energy 74% P and 18% Zn), 0.39 from that at 367 cm⁻¹ (72% P and 24% Ge) and 0.35 from that at 381 cm⁻¹ (75% P and 25% Ge). The lowest vibration that adds 0.1 or more is at 333 cm⁻¹ (80% P and 20% Zn), and adds 0.23. The polar vibrations' mean frequency, weighted by what each adds and taken over inverse squares, is 358 cm⁻¹. That leaves out those under 333 cm⁻¹, which together add only 0.07.", "Optical vibrations at Γ, without the longitudinal shift, in cm⁻¹: 100* (×2), 124*, 126, 145* (×2), 206* (×2), 247, 325, 329, 333* (×2), 343*, 367* (×2), 367, 381* (×2), 389, 398*. Those marked * are infrared-active. The lowest one's kinetic energy is 61% Zn, 20% P and 19% Ge, and the highest one's 82% P and 17% Ge. With the field that a long polar wave brings, the highest frequency in any direction is 406 cm⁻¹."]}, "run_times": {"this_calculation": ["Our DFT code, r²SCAN+rVV10 finite-difference Γ-point phonons with their ground state (8 atoms, 5×5×5 k-mesh): 4.1 min on 16 vCPUs (Intel Xeon).", "Our DFT code, r²SCAN DFPT permittivity and Born charges with their ground state (8 atoms, 5×5×5 k-mesh, 6×6×6 k-mesh for the field's response in a reduced basis): 4.4 min on 16 vCPUs (Intel Xeon).", "Together these used 2.2 vCPU-hours."]}}